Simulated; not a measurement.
{"material": "amorphous Ge₈Sb₈Te₈₄", "nominal_atomic_percent": {"Ge": 8.0, "Sb": 8.0, "Te": 84.0}, "how_its_cells_were_made": "A learned potential (a NEP) cooled 6 melts of about 100 atoms (starting temperature 1200 K) at 0.7 to 2.1 K/ps, under 0.3 GPa, and another, PET-MAD, annealed them. VASP, in r²SCAN+rVV10 without spin, then relaxed each glass's atoms and volume at 0 K. The melts were cooled under a load, which was chosen to bring six trial glasses near their measured densities. So fast a quench leaves more disorder than a real glass has, and the composition may really crystallise or unmix.", "cell": "Number 4 of 6. One cell's values scatter about the glass's.", "atoms_in_the_cell": {"Ge": 8, "Sb": 8, "Te": 84}, "structure": {"method": "A learned potential's quench, last relaxed in r²SCAN+rVV10 by our DFT code.", "cubic_cell_side_angstrom": 15.338, "positions_angstrom": {"Ge": [[0.71, 3.02, 9.07], [12.36, 3.47, 0.5], [0.68, 2.36, 13.13], [9.36, 0.86, 1.85], [14.7, 4.24, 2.91], [9.47, 1.62, 8.34], [10.76, 12.57, 9.34], [7.84, 3.08, 11.05]], "Sb": [[12.65, 13.5, 1.15], [12.36, 3.29, 13.14], [13.56, 11.55, 13.08], [8.9, 8.21, 7.28], [4.02, 0.27, 13.79], [8.93, 5.33, 3.62], [7.91, 14.65, 13.66], [4.13, 8.56, 2.31]], "Te": [[14.96, 10.98, 10.63], [5.3, 13.23, 12.93], [8.33, 12.25, 10.16], [6.35, 1.81, 14.54], [2.24, 1.0, 2.98], [6.86, 13.11, 0.52], [10.92, 5.83, 13.09], [13.24, 7.52, 13.4], [8.61, 4.38, 8.86], [12.01, 13.78, 11.32], [6.51, 5.33, 1.82], [10.5, 11.68, 0.88], [11.12, 1.33, 3.81], [8.83, 13.19, 2.58], [4.09, 10.23, 0.02], [0.99, 14.12, 4.26], [7.26, 6.53, 5.69], [4.95, 12.83, 4.65], [11.47, 9.63, 12.76], [6.84, 14.98, 4.78], [1.82, 1.45, 10.98], [1.31, 13.02, 0.45], [11.33, 6.68, 7.29], [0.07, 9.79, 14.47], [0.96, 13.7, 13.15], [12.0, 10.32, 8.77], [6.42, 3.53, 6.95], [8.38, 12.27, 6.68], [12.01, 14.03, 3.91], [13.1, 5.77, 1.54], [14.44, 4.59, 5.49], [3.47, 4.98, 11.18], [7.15, 4.79, 12.92], [2.03, 3.92, 5.63], [9.76, 3.52, 1.13], [8.61, 2.41, 5.38], [12.81, 10.88, 6.18], [3.25, 13.58, 6.72], [10.61, 0.19, 14.97], [1.85, 5.15, 2.61], [8.51, 8.38, 11.32], [1.4, 9.34, 5.72], [1.94, 10.16, 3.1], [10.47, 14.07, 7.2], [10.96, 5.73, 10.2], [5.51, 2.02, 10.64], [12.07, 2.15, 7.56], [0.13, 11.71, 6.57], [1.64, 6.81, 0.38], [14.3, 14.16, 9.78], [13.56, 1.62, 9.8], [5.47, 9.71, 7.01], [6.33, 0.86, 2.12], [14.08, 11.5, 2.81], [4.46, 7.11, 7.57], [7.12, 9.93, 13.21], [3.63, 5.34, 14.5], [14.82, 4.59, 12.71], [9.39, 12.13, 12.76], [6.33, 6.64, 11.02], [11.82, 5.82, 4.63], [0.84, 7.14, 8.69], [9.91, 7.86, 2.6], [14.25, 0.58, 13.81], [3.62, 14.57, 1.26], [4.68, 13.11, 9.04], [4.01, 10.44, 9.33], [6.29, 9.95, 3.6], [2.42, 2.82, 15.06], [9.69, 1.31, 11.2], [14.29, 2.0, 1.55], [13.45, 9.42, 1.12], [4.77, 8.28, 13.43], [2.05, 7.45, 11.16], [14.43, 0.26, 5.64], [1.33, 1.3, 7.08], [2.06, 11.14, 12.03], [3.14, 4.3, 8.47], [7.7, 8.96, 1.4], [9.52, 10.1, 5.24], [5.34, 3.3, 3.15], [6.03, 0.96, 8.17], [14.32, 5.21, 8.97], [3.08, 6.61, 5.1]]}}, "density": {"method": "The volume that VASP's r²SCAN+rVV10 gave after the learned potential's quench.", "known_error": "It was about 4% under the measured density in 32 chalcogenide glasses and films.", "g_per_cm3": 5.65}, "thermal_conductivity": {"method": "Calculated by the harmonic theory of Allen and Feldman, in r²SCAN+rVV10 without spin, by our plane-wave PAW DFT code. That relaxed the cell's atoms again at its volume, to 0.003 eV/Å, and found its force constants by perturbation theory, at 300 eV and Γ. They were interpolated to 4×4×4 wavevectors. The long-ranged forces of the Born charges are left out in this cell, where the filled and empty levels at that k-point, which may be a defect's, lie within 0.5 eV, and the levels there are smeared by 0.05 eV. A mode's diffusivity sums its couplings to the others by the heat flux, and we gave that sum's delta function a Gaussian's standard deviation of 0.25 meV, which is four spacings of the lower half of the modes. The modes have Bose–Einstein statistics, and the structure is frozen at every temperature. Anharmonicity, the long free paths of sound waves, any electrons' heat and a film's interfaces are left out.", "known_error": "It usually reads low, and it failed its check on changes. For about 35 chalcogenide glasses and films at room temperature, it gave a median of about 0.75 of the measured value, and 0.6 to 1.15 for eight in ten. Most bulk selenides read about 0.7, as did Ge₂Sb₂Te₅, the best-measured film, while one laboratory's films and two Te-rich glasses mostly read high. It followed the changes among bulk Ge–Ga–Se glasses, but among like tellurides it did worse than assuming none. Other temperatures are unchecked, and many such glasses soften or crystallise below 600 K.", "cautions": ["Some of these results are doubtful; see the notes after them."], "at_300_k_w_per_m_k": 0.143, "along_x_y_and_z_at_300_k_w_per_m_k": [0.145, 0.143, 0.141], "by_temperature_w_per_m_k": {"100 K": 0.136, "150 K": 0.14, "200 K": 0.142, "250 K": 0.142, "300 K": 0.143, "400 K": 0.143, "500 K": 0.143, "600 K": 0.143}, "notes_on_the_results": {"cautions": ["In this cell, some interpolated modes away from Γ are imaginary, and are left out."]}}, "notes_on_the_results": {"remarks": ["1 of the 6 melts showed Bragg peaks at first, and ended amorphous only when cooled again, faster."]}, "run_times": ["r²SCAN+rVV10 relaxation, perturbation theory and Allen–Feldman sums in our DFT code (100 atoms): 3,782 s on 16 vCPUs (AMD EPYC)."]}